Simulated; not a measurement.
{"formula": "Y3IrPdAl2Sn2", "space_group": "Amm2", "property": "plasma frequency and Fermi velocity", "method": {"name": "r²SCAN", "program": "Our DFT code and BoltzTraP2 26.3.1", "known_error": "In our tests on 28 metals, its plasma frequencies missed the measured ones by 13% in the median and were mostly too high, most of all in the magnets Fe and FeSn, at 1.7 and 2.6 times the measured."}, "notes": ["BoltzTraP2 interpolated the bands from 1259 irreducible k-points. The sums over the Fermi surface are at 300 K, without spin–orbit coupling. The plasma frequency is Drude's, unscreened. All electrons are taken to have one mean free path λ, which isn't calculated. Correlations that make electrons heavier are left out."], "structure": {"cell": {"a": 4.401, "b": 12.244, "c": 7.261}, "sites": [["Y", "2a", 0, 0, 0], ["Y", "4d", 0, 0.1895, 0.3948], ["Ir", "2a", 0, 0, 0.6328], ["Pd", "2b", 0.5, 0, 0.3551], ["Al", "4e", 0.5, 0.1079, 0.6889], ["Sn", "4e", 0.5, 0.1679, 0.0929]], "relaxed_in": "r²SCAN", "starting_structure": "a calculated one from the Open Quantum Materials Database"}, "values": {"plasma_frequency_eV": 3.03, "rms_fermi_velocity_1e5_m_per_s": 4.29, "resistivity_times_mean_free_path_1e-16_ohm_m2": 24.6, "lowest_plasma_frequency_eV": 2.74, "highest_plasma_frequency_eV": 3.5, "resistivity_times_mean_free_path_along_best_axis_1e-16_ohm_m2": 17.9, "resistivity_times_mean_free_path_along_worst_axis_1e-16_ohm_m2": 31.1}, "ground_state": {"method": "r²SCAN", "program": "our DFT code", "energy_above_hull_meV_per_atom": 71, "magnetic_order": "none"}, "repeats": [{"of": "a sum over the Fermi surface", "report": ["Fermi surface at 300 K, on the structure that our DFT code relaxed, by BoltzTraP2 on VASP's bands in r²SCAN without spin–orbit coupling.", "The plasma frequency is 3.50 eV along c, 2.80 along b and 2.75 along a, with a root mean square of 3.04. The root-mean-square velocity is 4.29 × 10⁵ m/s. On its own k-mesh and at 300 K, this sum has 0.42 states per eV and atom at the Fermi level.", "With one mean free path for all electrons, the resistivity times that path is 17.9 × 10⁻¹⁶ Ω m² along c, 29.2 along a and 31.1 along b, with a harmonic mean of 24.5.", "Each run chooses its own uniform k-mesh, which here has 8,624 points, so part of any difference from another run may be the mesh's."], "run_times": {"this_calculation": ["BoltzTraP2, band interpolation and Boltzmann transport, 4 runs (9 atoms): from 4 s (4 bands, 74 irreducible k-points) to 12 s (5 bands, 1,259 irreducible k-points) on 4 vCPUs (AMD EPYC), summing to 27 s."]}}], "notes_on_the_results": {"notes": ["The plasma frequency is 3.50 eV along c, 2.80 along b and 2.74 along a, with a root mean square of 3.03. On their own k-mesh, these sums have 0.42 states per eV and atom at the Fermi level.", "The resistivity times λ is 17.9 × 10⁻¹⁶ Ω m² along c, 29.5 along a and 31.1 along b, with a harmonic mean of 24.6."]}, "run_times": {"this_property": ["Our DFT code, r²SCAN single point with band energies (9 atoms, 240 k-points, bands at 74 k-points): 29 s on 4 vCPUs (AMD EPYC).", "Our DFT code, r²SCAN single point with band energies, 6 runs (9 atoms, 240 k-points): from 11 s (bands at 320 k-points) to 58 s (bands at 1,259 k-points) on 16 vCPUs (AMD EPYC), summing to 2.2 min.", "BoltzTraP2, band interpolation and Boltzmann transport, 4 runs (9 atoms): from 4 s (4 bands, 74 irreducible k-points) to 8 s (5 bands, 1,259 irreducible k-points) on 4 vCPUs (AMD EPYC), summing to 22 s.", "Together these used 39 vCPU-minutes."]}}